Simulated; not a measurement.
{"formula": "SrSn3Se4", "space_group": "Pm", "property": "electric field gradients and quadrupole couplings", "method": {"name": "r²SCAN+rVV10", "program": "dft", "known_error": "In our tests on 74 crystals, 83 quadrupole couplings of various elements lay typically 10% from the measured ones, and within 25% four times in five, though small ones can be far off."}, "notes": ["The gradients are for atoms at rest. Vzz is the tensor's principal value of largest size. A coupling is the size of eQVzz/h, for the isotope's tabulated quadrupole moment Q (Stone, IAEA, INDC(NDS)-0833, 2021). A site's number counts its element's sites in the structure's order.", "Spin–orbit coupling is left out, which can move the gradients at and beside Sn. In our tests it moved some heavy elements' by next to nothing, and Bi's in Bi₂Se₃ by over half."], "caution": "The crystal's structure or ground state is in some doubt; see the notes after the results.", "values": {"sites": {"Sr": {"Vzz_1e21_V_per_m2": 3.87, "asymmetry": 0.74, "Vzz_axis": "at 68° to its shortest bond (to Se)", "isotope": "87Sr", "quadrupole_coupling_size_MHz": 28.6, "highest_NQR_line_MHz": 4.54}, "Sn1": {"Vzz_1e21_V_per_m2": 9.14, "asymmetry": 0.74}, "Sn2": {"Vzz_1e21_V_per_m2": -10.3, "asymmetry": 0.21}, "Sn3": {"Vzz_1e21_V_per_m2": -13.9, "asymmetry": 0.14}, "Se1": {"Vzz_1e21_V_per_m2": -15.1, "asymmetry": 0.29}, "Se2": {"Vzz_1e21_V_per_m2": -14.7, "asymmetry": 0.31}, "Se3": {"Vzz_1e21_V_per_m2": 19.2, "asymmetry": 0.22}, "Se4": {"Vzz_1e21_V_per_m2": -8.68, "asymmetry": 0.05}}}, "structure": {"cell": {"a": 4.446, "b": 4.222, "c": 11.818, "beta": 91.96}, "sites": [["Sr", "1a", 0, 0, 0], ["Sn", "1a", 0.2247, 0, 0.5064], ["Sn", "1b", 0.5238, 0.5, 0.7308], ["Sn", "1b", 0.7349, 0.5, 0.2398], ["Se", "1a", 0.3324, 0, 0.2499], ["Se", "1a", 0.9318, 0, 0.7358], ["Se", "1b", 0.4928, 0.5, 0.9598], ["Se", "1b", 0.8277, 0.5, 0.4642]], "relaxed_in": "r²SCAN+rVV10", "starting_structure": "a calculated one from the Open Quantum Materials Database"}, "ground_state": {"method": "r²SCAN+rVV10", "program": "dft", "energy_above_hull_meV_per_atom": 31, "magnetic_order": "none"}, "notes_on_the_results": {"notes": ["The remaining notes are on the crystal's structure and ground state.", "At its size, the gap in r²SCAN+rVV10 is typically 20 to 40% too narrow, by our tests, and can be under half the real one."]}, "run_times": {"this_property": ["r²SCAN+rVV10 single point with electric field gradients (8 atoms, 196 k-points): 34 s on 4 vCPUs (AMD EPYC)."]}}